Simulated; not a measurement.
{"formula": "Ca2LaMg", "space_group": "I4/mmm", "property": "orbital make-up of the electronic states", "method": {"name": "r²SCAN, with Löwdin's projections of the states", "program": "our DFT code", "known_error": "In our tests on 61 crystals, our DFT code and VASP agreed within 0.05 eV on a centre and 1 point on a share nine times in ten, but another choice of orbitals often changes a share by 10 to 60% of itself, and typically moves a centre by 0.1 eV, or by 0.3 for an early metal's d and 0.7 for a metal's p."}, "notes": ["Our DFT code projects the states on free atoms' orbitals, made orthogonal by Löwdin's method, and our own script averages over energy, so counts and shares are approximate."], "caution": "The crystal's structure or ground state is in some doubt; see the notes after the results.", "structure": {"cell": {"a": 5.678, "c": 18.38}, "sites": [["Ca", "4c", 0, 0.5, 0], ["Ca", "4e", 0, 0, 0.1463], ["La", "4e", 0, 0, 0.3538], ["Mg", "4d", 0, 0.5, 0.25]], "relaxed_in": "r²SCAN", "starting_structure": "a calculated one from the Alexandria database"}, "values": {"filled_shells": null, "shares_at_the_fermi_level_percent": null}, "ground_state": {"method": "r²SCAN", "program": "our DFT code", "energy_above_hull_meV_per_atom": 18, "magnetic_order": "antiferromagnetic"}, "notes_on_the_results": {"notes": ["A run for this analysis departs from the ground state's: a moment differs by 0.43 μB. So one of the two isn't converged, or they are in different states. For that reason its figures, which follow, don't count as the crystal's values. Filled states per atom, of the shells that this analysis covers, with their centre, and in brackets their mean energies around the 10% and the 90% mark: La 5d, 3.1 electrons at −0.85 eV (−2.21 to −0.16); La 4f, 0.1 electrons at −0.50 eV (−1.42 to −0.06). Energies are from the Fermi level, and states are counted down to −12 eV, or −17 for La 5d. A shell may have gaps between its marks, and a little weight in a distant band can pull either one far out. The d shell of La is wide enough to take in part of its neighbours' states, so its count can be too high. The f shell of La is empty in the free atom, so what is counted in it is mixed in from other states, and depends much on the projection.", "A run for this analysis departs from the ground state's: a moment differs by 0.43 μB. So one of the two isn't converged, or they are in different states. For that reason its figures, which follow, don't count as the crystal's values. States at the Fermi level, per eV and per atom of each element: Ca 3d 0.316, La 5d 0.910 and La 4f 0.066. So the states there are 27% Ca 3d, 40% La 5d, 3% La 4f and 30% in other orbitals. The d shells of Ca and La are wide enough to take in part of their neighbours' states, so their shares can be too high. All the states, of both spins, per eV and atom: 0.575 at the Fermi level. Below it they average 0.914 over 0.3 eV and 0.871 over 1.5 eV, and above it 0.921 and 1.546. Averaged over about 0.1 eV, the curve that gives those means has 1.057 at its own Fermi level, so the figures at the Fermi level depend much on how the states are smeared and sampled. Within 1.5 eV of the Fermi level, and averaged over about 0.1 eV, that density is highest (6.35) at the upper end of that range. It is lowest (0.49) at the lower end of that range.", "The remaining notes are on the crystal's structure and ground state.", "Only some starts reach its moments, and DFT often gives such a metal moments that the real one lacks, so this one's may not be real.", "In its magnetic order, a distortion strains the crystal by up to 0.7%, which is averaged out in the structure that is given."]}, "run_times": {"this_property": ["Our DFT code, r²SCAN single point with density of states, 8 runs (16 atoms, 9×9×9 k-mesh for the density of states, spin-polarised): from 91 s (5×5×5 k-mesh) to 5.1 min (448 k-points) on 16 vCPUs (AMD EPYC), summing to 21 min.", "Of these, the runs added for the analysis of the shells (methods run: r²SCAN) used 3.1 vCPU-hours.", "Of these, the runs added for the analysis of the Fermi level (methods run: r²SCAN) used 2.4 vCPU-hours.", "A calculation may also rest on runs that weren't added for it."]}}